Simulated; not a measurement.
{"formula": "CuCoO2", "space_group": "R-3m", "property": "lattice thermal conductivity", "of": {"temperature_K": 300}, "method": {"name": "the phonons' Boltzmann equation with three-phonon, four-phonon and isotope scattering, and wave-like tunnelling between branches, on forces from r²SCAN+U", "program": "The DFT code, phono3py 4.13 and FourPhonon 1.3, with our own scripts for the force constants", "known_error": "In our test of r²SCAN near 300 K on 44 crystals that are bonded in three dimensions, it lay typically 13% above single crystals' measured values and 50% above polycrystals', and one in ten was off by a factor of 2."}, "notes": ["The conductivity is a mean over directions, for the perfect lattice as it is at 0 K, whether or not that survives to this temperature.", "The force constants were fitted to the forces in 108 randomly displaced supercells, with Born charges found by perturbation theory with r²SCAN+U.", "The strongest bonds set the cubic forces' share, which says little of a loosely held atom.", "The carriers' medians are weighted by the heat that each mode carries, and that of the free path needn't be the product of the other two. These medians follow whichever modes still carry the heat, so more scattering can raise them.", "Branches are counted from the lowest at each wavevector.", "The phonons' mesh has 3,969 wavevectors, and a listed mode's share of the heat is that of all its equivalent wavevectors together. The modes nearest Γ also stand for the longer waves that the mesh misses, so their shares, and those of the lowest frequencies, depend on the mesh.", "The grains' walls are taken to scatter every phonon. The values by axis within one grain include tunnelling.", "The crystal is taken as perfectly ordered, and any mixing of its elements on one kind of site, as in a solid solution, would usually lower the conductivity, and greatly if their masses differ widely.", "Wavevectors q are in the reciprocal axes of the conventional cell.", "The remaining notes are on the crystal's structure and ground state.", "r²SCAN+U puts Cu's and Ag's filled d levels too high, so such a compound's gap is typically 0.8 to 1.5 eV too narrow, and can close."], "caution": "The crystal's structure or ground state is in some doubt; see the notes after the results.", "structure": {"cell": {"a": 2.837, "c": 16.887}, "sites": [["Cu", "3a", 0, 0, 0], ["Co", "3b", 0, 0, 0.5], ["O", "6c", 0, 0, 0.1088]], "relaxed_in": "r²SCAN+U (U = 2.3 eV on Co)", "starting_structure": "a guess, made by putting other elements into another crystal's structure, and relaxing or resizing it with learned potentials"}, "values": {"conductivity_W_per_m_K": 120, "conductivity_by_axis_W_per_m_K": {"a": 120, "b": 120, "c": 120}, "isotopically_pure_conductivity_W_per_m_K": 120, "conductivity_in_100_nm_grains_W_per_m_K": 46, "conductivity_by_axis_within_one_100_nm_grain_W_per_m_K": {"a": 48, "b": 48, "c": 42}, "frequency_below_which_heat_is_carried_in_100_nm_grains_cm-1": {"50%": 204, "90%": 335}, "percent_of_heat_by_the_lowest_three_branches_in_100_nm_grains": 44, "lattice_thermal_diffusivity_mm2_per_s": 40, "isochoric_heat_capacity_MJ_per_m3_K": 2.99, "heat_carriers": {"median_free_path_nm": 150, "median_speed_km_per_s": 4.2, "median_lifetime_ps": 31, "percent_of_heat_capacity_that_carries_half_the_heat": 2.5}, "frequency_below_which_heat_is_carried_cm-1": {"50%": 137, "90%": 286}, "percent_of_heat_by_frequency_cm-1": {"0 to 50": 22, "50 to 100": 22, "100 to 150": 10, "150 to 200": 18, "200 to 250": 12, "250 to 300": 8, "300 to 350": 4, "over 350": 4}, "percent_of_heat_by_branch": {"1": 20, "2": 15, "3": 31, "4": 15, "5": 13, "6": 4, "7 to 12": 1}, "modes_that_carry_the_most_heat": [{"branch": 1, "at": "q = (1/21, 0, 0)", "equivalent_wavevectors": 6, "frequency_cm-1": 16, "speed_km_per_s": 2.6, "lifetime_ps": 2000, "percent_of_heat": 3.3}, {"branch": 3, "at": "q = (1/21, 0, 0)", "equivalent_wavevectors": 6, "frequency_cm-1": 43, "speed_km_per_s": 6.3, "lifetime_ps": 320, "percent_of_heat": 3.1}, {"branch": 2, "at": "q = (1/21, 0, 0)", "equivalent_wavevectors": 6, "frequency_cm-1": 26, "speed_km_per_s": 4.0, "lifetime_ps": 540, "percent_of_heat": 2.0}, {"branch": 3, "at": "q = (1/21, 0, 1/3)", "equivalent_wavevectors": 6, "frequency_cm-1": 68, "speed_km_per_s": 8.4, "lifetime_ps": 100, "percent_of_heat": 1.5}, {"branch": 3, "at": "q = (0, 1/21, 1/3)", "equivalent_wavevectors": 6, "frequency_cm-1": 68, "speed_km_per_s": 8.3, "lifetime_ps": 100, "percent_of_heat": 1.5}, {"branch": 2, "at": "q = (0, 0, 1/3)", "equivalent_wavevectors": 2, "frequency_cm-1": 16, "speed_km_per_s": 2.5, "lifetime_ps": 2600, "percent_of_heat": 1.5}, {"branch": 1, "at": "q = (0, 0, 1/3)", "equivalent_wavevectors": 2, "frequency_cm-1": 16, "speed_km_per_s": 2.5, "lifetime_ps": 2600, "percent_of_heat": 1.5}, {"branch": 2, "at": "q = (1/21, 0, 1/3)", "equivalent_wavevectors": 6, "frequency_cm-1": 40, "speed_km_per_s": 4.7, "lifetime_ps": 310, "percent_of_heat": 1.5}], "heat_capacity_weighted_anharmonic_linewidth_percent_of_frequency": 1.2, "cubic_forces_at_classical_thermal_displacements_percent_of_harmonic": 13, "four_phonon_percent_of_heat_carrying_phonons_scattering": 11, "tunnelling_percent_of_conductivity": 0}, "ground_state": {"method": "r²SCAN+U", "program": "dft", "energy_above_hull_meV_per_atom": 0, "magnetic_order": "none"}, "notes_on_the_results": {"notes": ["The conductivity would be 21% higher without four-phonon scattering, and 3% lower in the relaxation-time approximation.", "Our own correction for the longest sound waves, which phono3py's mesh samples poorly, gives 9% of the conductivity.", "By the fitted force constants, the lowest optical mode at Γ is 144 cm⁻¹, moving the atoms mostly perpendicular to c, with 59% of its kinetic energy on Cu, 31% on Co and 10% on O; and the lowest mode of the waves that double the cell, at q = (0, 0, 3/2), is 61 cm⁻¹, moving the atoms mostly perpendicular to c, with 67% of its kinetic energy on Co and 33% on O. A mode can be low because its atoms are heavy, so these shares needn't show which atom is held most loosely.", "A separate calculation of its harmonic spectrum, by frozen waves, found no imaginary mode at its own wavevectors.", "The remaining notes are on the crystal's structure and ground state.", "The crystal's relaxation began in space group C2/m with 4 atoms in the primitive cell, and ended within 0.03 Å of the higher symmetry of space group R-3m.", "One compound that might be among its lowest competing phases, Cu₅Co₁₉O₃₂ (structure by analogy, space group R3m, with 56 atoms in its primitive cell), went uncalculated, so the energy above the hull may be too low."]}, "run_times": {"this_property": ["Drawing of randomly displaced supercells: 1 s on 4 vCPUs (AMD EPYC).", "r²SCAN+U single point, 108 runs: from 11 s (16 atoms, 3×3×3 k-mesh) to 46 s (32 atoms, 3×3×3 k-mesh) on 4 vCPUs (AMD EPYC), summing to 46 min.", "r²SCAN+U single point, 4 runs (32 atoms): from 19 s (48 k-points) to 26 s (60 k-points) on 16 vCPUs (AMD EPYC), summing to 92 s.", "r²SCAN+U DFPT permittivity and Born charges with their ground state (4 atoms, 400 k-points, further k-points of its own for the field's response): 17 s on 4 vCPUs (AMD EPYC).", "phono3py and FourPhonon, phonon Boltzmann transport with three-phonon scattering and randomly sampled four-phonon processes, after a fit of force constants to given forces (4 atoms, 3,969 three-phonon q-points): 4.7 min on 16 vCPUs (AMD EPYC).", "Together these used 4.8 vCPU-hours."]}}